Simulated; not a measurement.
{"formula": "LaCo2Al", "space_group": "P6_3/mmc", "property": "plasma frequency and Fermi velocity", "method": {"name": "r²SCAN", "program": "The DFT code and BoltzTraP2 26.3.1", "known_error": "In our tests on 28 metals, its plasma frequencies missed the measured ones by 13% in the median and were mostly too high, most of all in the magnets Fe and FeSn, at 1.7 and 2.6 times the measured."}, "notes": ["BoltzTraP2 interpolated the bands from 120 irreducible k-points. The sums over the Fermi surface are at 300 K, without spin–orbit coupling. The plasma frequency is Drude's, unscreened. All electrons are taken to have one mean free path λ, which isn't calculated. Correlations that make electrons heavier are left out.", "These are the figures of the magnetic order that is given, and can change much with that order.", "The remaining notes are on the crystal's structure and ground state.", "r²SCAN puts the magnetic metals Cr, Fe and Co too low in energy beside many of their compounds, so one that has been made can seem unstable, most of all where that element is among its competing phases.", "r²SCAN can give a metal moments that are too large, or that the real one lacks, and can choose the wrong order."], "structure": {"cell": {"a": 4.215, "c": 10.293}, "sites": [["La", "2c", "1/3", "2/3", 0.25], ["Co", "4f", "1/3", "2/3", 0.5168], ["Al", "2a", 0, 0, 0]], "relaxed_in": "r²SCAN", "starting_structure": "a calculated one from the Alexandria database"}, "values": {"plasma_frequency_eV": 3.85, "rms_fermi_velocity_1e5_m_per_s": 4.39, "resistivity_times_mean_free_path_1e-16_ohm_m2": 16.4, "lowest_plasma_frequency_eV": 3.18, "highest_plasma_frequency_eV": 4.14, "resistivity_times_mean_free_path_along_best_axis_1e-16_ohm_m2": 14.9, "resistivity_times_mean_free_path_along_worst_axis_1e-16_ohm_m2": 20.6, "spin_polarisation_of_current_percent": 27}, "ground_state": {"method": "r²SCAN", "program": "dft", "energy_above_hull_meV_per_atom": 87, "magnetic_order": "ferromagnetic"}, "notes_on_the_results": {"notes": ["The plasma frequency is 4.14 eV in the ab plane and 3.18 along c, with a root mean square of 3.85.", "The resistivity times λ is 14.9 × 10⁻¹⁶ Ω m² in the ab plane and 20.6 along c, with a harmonic mean of 16.4.", "The mean plasma frequency is 3.07 eV for the majority spin and 2.33 eV for the minority spin, which add in squares. In these sums the two spins have 0.20 and 0.38 states per eV and atom, with root-mean-square velocities of 5.96 and 3.28 × 10⁵ m/s. With one relaxation time, the current's spin polarisation is 27%, in favour of the majority spin."]}, "run_times": {"this_property": ["r²SCAN single point with band energies, 3 runs (8 atoms, 864 k-points, spin-polarised): from 16 s (bands at 48 k-points) to 22 s (bands at 120 k-points) on 16 vCPUs (Intel Xeon), summing to 57 s.", "BoltzTraP2, band interpolation and Boltzmann transport, 2 runs (8 atoms, 12 bands): 6 s (48 irreducible k-points) and 7 s (120 irreducible k-points) on 4 vCPUs (AMD EPYC).", "Together these used 16 vCPU-minutes."]}}